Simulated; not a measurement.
{"formula": "RbBeInI4", "space_group": "P2_1/m", "property": "orbital make-up of the electronic states", "method": {"name": "r²SCAN+rVV10, with Löwdin's projections of the states", "program": "our DFT code", "known_error": "In our tests on 61 crystals, our DFT code and VASP agreed within 0.05 eV on a centre and 1 point on a share nine times in ten, but another choice of orbitals often changes a share by 10 to 60% of itself, and typically moves a centre by 0.1 eV, or by 0.3 for an early metal's d and 0.7 for a metal's p."}, "notes": ["Our DFT code projects the states on free atoms' orbitals, made orthogonal by Löwdin's method, and our own script averages over energy, so counts and shares are approximate.", "A shell's centre is the mean energy of the middle 80% of its filled states, over all its element's atoms, and its marks are the means around their 10% and 90% points. Its count includes its share of the bonds, so a formally empty shell has one too.", "Energies are from the valence-band top, and states are counted down to −17 eV. A shell may have gaps between its marks, so its centre is a mean and needn't be a level. Weight in a distant band can pull a mark far out, and the centre too.", "The shares of the highest filled and the lowest empty state are means over any states that are degenerate with them. Those within 0.3 eV can differ, since a flatter band nearby can outweigh that state.", "The rest of the states lies in shells that aren't named, such as most elements' outer s, or in no orbital, as between the atoms. Most metals' empty p shells aren't projected on, so their neighbours' counts and shares take in part of that weight.", "These states are calculated without spin–orbit coupling, which would split I 5p, In 5p and Rb 4p.", "The remaining notes are on the crystal's structure and ground state.", "The gap of a halide in r²SCAN+rVV10 is typically 25 to 35% too narrow, by our tests.", "With spin–orbit coupling a gap in r²SCAN+rVV10 is usually too narrow, so it needn't be nearer the real one than the gap without."], "structure": {"cell": {"a": 7.145, "b": 7.764, "c": 10.189, "beta": 110.45}, "sites": [["Rb", "2e", 0.1805, 0.25, 0.406], ["Be", "2e", 0.6843, 0.25, 0.7865], ["In", "2e", 0.3037, 0.25, 0.9669], ["I", "2e", 0.8653, 0.25, 0.0384], ["I", "2e", 0.9132, 0.25, 0.6586], ["I", "4f", 0.4739, -0.0005, 0.7254]], "relaxed_in": "r²SCAN+rVV10", "starting_structure": "a calculated one from the Alexandria database"}, "values": {"filled_shells": {"Rb 4p": {"electrons_per_atom": 6.0, "centre_eV": -10.69, "lower_mark_eV": -10.7, "upper_mark_eV": -10.6}, "In 5s": {"electrons_per_atom": 2.0, "centre_eV": -2.55, "lower_mark_eV": -4.4, "upper_mark_eV": -0.2}, "In 5p": {"electrons_per_atom": 0.9, "centre_eV": null, "lower_mark_eV": null, "upper_mark_eV": -1.2}, "I 5p": {"electrons_per_atom": 5.3, "centre_eV": -1.94, "lower_mark_eV": -3.8, "upper_mark_eV": -0.8}}, "shares_within_0.3_eV_of_the_valence_band_top_percent": {"I 5p": 60, "In 5s": 37, "In 5p": 1, "the rest": 2}, "shares_within_0.3_eV_of_the_conduction_band_bottom_percent": {"In 5p": 77, "I 5p": 8, "the rest": 15}, "shares_of_the_highest_filled_state_percent": {"I 5p": 57, "In 5s": 39, "the rest": 4}, "shares_of_the_lowest_empty_state_percent": {"In 5p": 79, "I 5p": 6, "the rest": 14}}, "ground_state": {"method": "r²SCAN+rVV10", "program": "our DFT code", "energy_above_hull_meV_per_atom": 6, "magnetic_order": "none"}, "notes_on_the_results": {"notes": ["Part of In 5p lies far down, among the s bands, which pull its lower mark down to −12.3 eV, and can pull its centre too, which comes out at −3.44 eV, so neither is given as a value.", "The highest energy at which Rb 4p holds most of the states is −10.64 eV, and the next band begins 5.90 eV above that."]}, "run_times": {"this_property": ["Our DFT code, r²SCAN+rVV10 single point with density of states (14 atoms, 48 k-points, 378-point k-mesh for the density of states): 84 s on 16 vCPUs (Intel Xeon)."]}}